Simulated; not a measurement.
{"series": "Ions by the loss of CO from MoCl(CO)ₙ, in the gas", "what_changes": "the number of CO ligands, n", "about": "These values are gathered from the members' own records, and the series may have further members that aren't given here. A pair of members is compared in the methods that have both. The methods disagree on it if two put it in opposite orders, each by more than any stated margin, and it's otherwise too close to tell if one is within that margin. Signs are counted likewise. A percentage is null where the mean size is within the margin. Agreement between methods doesn't show that they're right.", "quantities": [{"quantity": "the threshold at 0 K of dissociative ionisation, in eV", "methods_and_checks": ["A threshold is the least energy that an electron has to bring for the parts at rest, with no barrier or resonance calculated, and a negative one means that the step gives out energy. Single points in PySCF, in a triple-zeta basis with diffuse functions (quadruple zeta for CCSD(T)), on ωB97X-D3(BJ) structures, with a shared spin–orbit shift and, unless the value is vertical, zero-point energy. A member may never have been made. Each ion has the lowest form that any start reached. Other isomers weren't searched for, and may lie lower. The check that follows covers only the members that are marked as within it. On 16 measured thresholds of dissociative ionisation (of halomethanes, three hydrides and three carbonyls), ωB97M-V is off by a mean of 0.25 eV (2.1%), which passes the limit of 3% that was set beforehand, as do its trends."], "members": [{"member": "e⁻ + MoCl(CO) → MoCl⁺ + CO + 2 e⁻", "ωB97M-V": 9.33, "PBE0-D3(BJ)": 9.71, "r²SCAN-D4": 9.98, "B2GP-PLYP-D3(BJ)": 9.51, "CCSD(T)": 9.55}, {"member": "e⁻ + MoCl(CO)2 → MoCl(CO)⁺ + CO + 2 e⁻", "note": "The methods disagree on the spin of MoCl(CO)2: the doublet is lower in B2GP-PLYP-D3(BJ), by up to 0.02 eV. The relaxed MoCl(CO)2 is taken as the quartet in every method.", "ωB97M-V": 9.09, "PBE0-D3(BJ)": 9.51, "r²SCAN-D4": 9.69, "B2GP-PLYP-D3(BJ)": 9.42, "CCSD(T)": 9.27}, {"member": "e⁻ + MoCl(CO)3 → MoCl(CO)2⁺ + CO + 2 e⁻", "note": "The quintet of MoCl(CO)2⁺ lies too close to its triplet to be sure of its spin.", "ωB97M-V": 9.47, "PBE0-D3(BJ)": 9.91, "r²SCAN-D4": 10.06, "B2GP-PLYP-D3(BJ)": 9.99, "CCSD(T)": 9.77}, {"member": "e⁻ + MoCl(CO)4 → MoCl(CO)3⁺ + CO + 2 e⁻", "note": "ωB97M-V lies 0.46 eV outside the other functionals' range for this value, so the main value is unsure. In smaller compounds of transition metals where it did so, CCSD(T) usually lay towards the others.", "ωB97M-V": 9.09, "PBE0-D3(BJ)": 9.56, "r²SCAN-D4": 9.69, "B2GP-PLYP-D3(BJ)": 9.6}, {"member": "e⁻ + MoCl(CO)5 → MoCl(CO)4⁺ + CO + 2 e⁻", "note": "The methods disagree on the spin of MoCl(CO)4⁺: the triplet is lower in ωB97M-V, by up to 0.02 eV. The relaxed MoCl(CO)4⁺ is taken as the singlet in every method.", "ωB97M-V": 9.0, "PBE0-D3(BJ)": 9.21, "r²SCAN-D4": 9.27, "B2GP-PLYP-D3(BJ)": 9.18}], "agreement": {"margin": 0.05, "all methods": {"on_each_member's_sign": {"agree": 5, "disagree": 0}, "on_each_pair's_order": {"agree": 8, "disagree": 1, "too_close_to_tell": 1}}, "PBE0-D3(BJ) against ωB97M-V": {"on_each_member's_sign": {"agree": 5, "disagree": 0}, "on_each_pair's_order": {"agree": 9, "disagree": 0, "too_close_to_tell": 1}, "mean_difference": 0.384, "mean_absolute_difference_as_percent_of_the_mean_size": 4.2, "mean_absolute_difference_in_changes_between_members_as_percent_of_their_mean_size": 49.2}, "r²SCAN-D4 against ωB97M-V": {"on_each_member's_sign": {"agree": 5, "disagree": 0}, "on_each_pair's_order": {"agree": 9, "disagree": 0, "too_close_to_tell": 1}, "mean_difference": 0.542, "mean_absolute_difference_as_percent_of_the_mean_size": 5.9, "mean_absolute_difference_in_changes_between_members_as_percent_of_their_mean_size": 65.3}, "B2GP-PLYP-D3(BJ) against ωB97M-V": {"on_each_member's_sign": {"agree": 5, "disagree": 0}, "on_each_pair's_order": {"agree": 8, "disagree": 1, "too_close_to_tell": 1}, "mean_difference": 0.344, "mean_absolute_difference_as_percent_of_the_mean_size": 3.7, "mean_absolute_difference_in_changes_between_members_as_percent_of_their_mean_size": 85.6}, "CCSD(T) against ωB97M-V": {"on_each_member's_sign": {"agree": 3, "disagree": 0}, "on_each_pair's_order": {"agree": 3, "disagree": 0}, "mean_difference": 0.233, "mean_absolute_difference_as_percent_of_the_mean_size": 2.5, "mean_absolute_difference_in_changes_between_members_as_percent_of_their_mean_size": 31.6}}}, {"quantity": "the threshold at 0 K of dissociative attachment, with the electron on what remains, in eV", "methods_and_checks": ["A threshold is the least energy that an electron has to bring for the parts at rest, with no barrier or resonance calculated, and a negative one means that the step gives out energy. Single points in PySCF, in a triple-zeta basis with diffuse functions (quadruple zeta for CCSD(T)), on ωB97X-D3(BJ) structures, with a shared spin–orbit shift and, unless the value is vertical, zero-point energy. A member may never have been made. Each ion has the lowest form that any start reached. Other isomers weren't searched for, and may lie lower. Thresholds of attachment aren't checked against measurements."], "members": [{"member": "e⁻ + MoCl(CO) → MoCl⁻ + CO", "note": "The quintet of MoCl⁻ lies too close to its septet to be sure of its spin.", "ωB97M-V": 0.21, "PBE0-D3(BJ)": 0.44, "r²SCAN-D4": 0.5, "B2GP-PLYP-D3(BJ)": 0.4, "CCSD(T)": 0.18}, {"member": "e⁻ + MoCl(CO)2 → MoCl(CO)⁻ + CO", "note": "The methods disagree on the spin of MoCl(CO)2: the doublet is lower in B2GP-PLYP-D3(BJ), by up to 0.02 eV. The relaxed MoCl(CO)2 is taken as the quartet in every method.", "ωB97M-V": -0.14, "PBE0-D3(BJ)": 0.0, "r²SCAN-D4": 0.05, "B2GP-PLYP-D3(BJ)": 0.13, "CCSD(T)": -0.25}, {"member": "e⁻ + MoCl(CO)3 → MoCl(CO)2⁻ + CO", "ωB97M-V": -0.6, "PBE0-D3(BJ)": -0.45, "r²SCAN-D4": -0.39, "B2GP-PLYP-D3(BJ)": -0.58, "CCSD(T)": -0.72}, {"member": "e⁻ + MoCl(CO)4 → MoCl(CO)3⁻ + CO", "ωB97M-V": -2.26, "PBE0-D3(BJ)": -2.32, "r²SCAN-D4": -2.34, "B2GP-PLYP-D3(BJ)": -2.61}, {"member": "e⁻ + MoCl(CO)5 → MoCl(CO)4⁻ + CO", "ωB97M-V": -2.18, "PBE0-D3(BJ)": -2.3, "r²SCAN-D4": -2.39, "B2GP-PLYP-D3(BJ)": -2.54}], "agreement": {"margin": 0.05, "all methods": {"on_each_member's_sign": {"agree": 4, "disagree": 1}, "on_each_pair's_order": {"agree": 9, "disagree": 0, "too_close_to_tell": 1}}, "PBE0-D3(BJ) against ωB97M-V": {"on_each_member's_sign": {"agree": 4, "disagree": 0, "too_close_to_tell": 1}, "on_each_pair's_order": {"agree": 9, "disagree": 0, "too_close_to_tell": 1}, "mean_difference": 0.068, "mean_absolute_difference_as_percent_of_the_mean_size": 13.0, "mean_absolute_difference_in_changes_between_members_as_percent_of_their_mean_size": 13.0}, "r²SCAN-D4 against ωB97M-V": {"on_each_member's_sign": {"agree": 4, "disagree": 0, "too_close_to_tell": 1}, "on_each_pair's_order": {"agree": 9, "disagree": 0, "too_close_to_tell": 1}, "mean_difference": 0.08, "mean_absolute_difference_as_percent_of_the_mean_size": 18.2, "mean_absolute_difference_in_changes_between_members_as_percent_of_their_mean_size": 18.5}, "B2GP-PLYP-D3(BJ) against ωB97M-V": {"on_each_member's_sign": {"agree": 4, "disagree": 1}, "on_each_pair's_order": {"agree": 10, "disagree": 0}, "mean_difference": -0.046, "mean_absolute_difference_as_percent_of_the_mean_size": 22.1, "mean_absolute_difference_in_changes_between_members_as_percent_of_their_mean_size": 25.8}, "CCSD(T) against ωB97M-V": {"on_each_member's_sign": {"agree": 3, "disagree": 0}, "on_each_pair's_order": {"agree": 3, "disagree": 0}, "mean_difference": -0.0867, "mean_absolute_difference_as_percent_of_the_mean_size": 27.4, "mean_absolute_difference_in_changes_between_members_as_percent_of_their_mean_size": 11.1}}}]}